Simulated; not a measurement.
{"formula": "CuScHfS4", "space_group": "Imma", "property": "point defect", "of": {"defect": "N on S's site", "site": ["S", "8h", 0, 0.0076, 0.2493]}, "method": {"name": "r²SCAN supercell at one k-point, searched from several starting structures in PBEsol, corrected for its size, and set against HSE06's band edges", "program": "VASP 6.6.1, with our DFT code for the band edges and the permittivity, and pydefect 0.10.1 for the correction", "known_error": "Twenty-four acceptors' levels were 0.26 eV from measured ones on average, and mostly too deep; formation energies were 0.5 eV off for Schottky and Frenkel pairs, nearly all in halides, and a like calculation of neutral oxygen vacancies was 0.8 eV off."}, "notes": ["N₂ is taken as no richer than at 1000 K and 1 bar, and all else is at 0 K.", "Only the nearest neighbours are listed, so longer bonds may be left out.", "The remaining notes are on the crystal's structure and ground state.", "r²SCAN puts Cu's and Ag's filled d levels too high, so such a compound's gap is typically 0.6 to 1.1 eV too narrow, and can close."], "caution": "Some of these results are doubtful; see the notes after them.", "values": {"host_band_gap_eV": 0.9, "stable_charges": [0, -1], "transition_levels": [{"charges": "0/-1", "above_valence_band_eV": 0.01, "below_conduction_band_eV": 0.89, "kind": "shallow acceptor"}], "formation_energy_with_fermi_level_at_valence_band_top_eV": {"0": 1.8, "-1": 1.82}, "formation_energy_with_fermi_level_in_mid_gap_eV": 1.37, "growth_for_these_energies": {"favours_the_defect": "most", "chemical_potentials_from_elements_at_0_K_eV": {"N": -1.03, "S": -1.07}, "in_equilibrium_with": ["elemental Cu", "N₂ gas at 1000 K and 1 bar", "solid Sc₂S₃ from the Materials Project", "solid Hf₂N₂S (structure by analogy)"]}}, "structure": {"cell": {"a": 7.343, "b": 7.343, "c": 10.401}, "sites": [["Cu", "4e", 0, 0.25, 0.6202], ["Sc", "4a", 0, 0, 0], ["Hf", "4c", 0.25, 0.25, 0.25], ["S", "8h", 0, 0.0076, 0.2493], ["S", "8i", 0.2442, 0.25, 0.0066]], "relaxed_in": "r²SCAN", "starting_structure": "a calculated one from the Alexandria database"}, "ground_state": {"method": "r²SCAN", "program": "our DFT code", "energy_above_hull_meV_per_atom": 0, "magnetic_order": "none"}, "notes_on_the_results": {"notes": ["Charges from +1 to −1 were calculated, in a supercell of 56 atoms whose images lie 10.4 Å apart. There, at one mean-value k-point, away from Γ, VASP relaxed eleven defect structures with PBEsol, and then, with r²SCAN, the best at each charge that the defect held. A relaxation stops, often at its first step in the second functional, once it is predicted to gain under 4 meV more in the first or 8 meV in the second, and that gain is counted. One that runs out of steps may have up to 50 meV left. The size correction (after Kumagai and Oba) uses a static permittivity of 18 to 27 by axis, from our DFT code's perturbation theory with r²SCAN. That functional gives this crystal a direct gap of only 0.18 eV, so the permittivity is a rough one, from a coarse k-mesh that avoids the points of high symmetry. Of two sites it is on the one that is lowest at a charge of −1, by 0.22 eV in PBEsol. Its other charges were started only there, and on another site its levels may differ.", "Aligned by the mean electrostatic potential, HSE06's valence-band top lies 0.51 eV below r²SCAN's, and its conduction-band bottom 0.19 eV above r²SCAN's, whose gap is 0.20 eV with the supercell's settings. These values leave out spin–orbit coupling, which hardly changes the ground state's gap. Unless it is said below, a deep level stays put while those edges move, so its depth changes by that edge's shift.", "The level (0/−1) is shallow: no deeper state of its hole was found by a search that began in PBEsol, and a hydrogen-like model with a calculated band mass of 0.47 free-electron masses binds it by roughly 0.014 eV.", "At a charge of −1, it has 2 Hf at 2.00 Å and 1 Sc at 2.10 Å, where S had 1 Cu at 2.33 Å, 2 Hf at 2.56 Å and 1 Sc at 2.59 Å (of which 1 Cu is now 3.56 Å away), and lies 0.6 Å off the site.", "With the Fermi level at the valence-band top, the formation energy is 2.98 eV at a charge of +1. By these runs that charge is never stable, and in a larger cell the defect may not keep it."]}, "run_times": {"this_property": ["Our DFT code, r²SCAN single point (14 atoms, 3×3×3 k-mesh): 8 s on 4 vCPUs (Intel Xeon).", "Our DFT code, HSE06 single point, 2 runs (14 atoms, 4×4×4 k-mesh): 56 to 70 s each on 16 vCPUs (Intel Xeon).", "Our DFT code, HSE06 single point with band energies (14 atoms, 4×4×4 k-mesh, bands at 4 k-points): 2.4 min on 16 vCPUs (Intel Xeon).", "Our DFT code, r²SCAN single point with band energies (14 atoms, 4×4×4 k-mesh, bands at 4 k-points): 14 s on 4 vCPUs (Intel Xeon).", "Our DFT code, r²SCAN DFPT permittivity and Born charges with their ground state (14 atoms, 3×3×3 k-mesh): 2.5 min on 16 vCPUs (Intel Xeon).", "Our DFT code, r²SCAN DFPT Γ-point phonons with their ground state (14 atoms, 3×3×3 k-mesh): 11 min on 16 vCPUs (Intel Xeon).", "pydefect, finite-size charge corrections, 10 runs: 1 to 2 s each on 4 vCPUs (AMD EPYC), summing to 15 s.", "Its runs, timed or not, include those on the perfect crystal, and any on an element, but not those behind its hull of competing phases."]}}